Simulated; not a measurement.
{"formula": "ScRhBi2", "space_group": "P4/nmm", "property": "plasma frequency and Fermi velocity", "method": {"name": "r²SCAN", "program": "The DFT code and BoltzTraP2 26.3.1", "known_error": "In our tests on 28 metals, its plasma frequencies missed the measured ones by 13% in the median and were mostly too high, most of all in the magnets Fe and FeSn, at 1.7 and 2.6 times the measured."}, "notes": ["BoltzTraP2 interpolated the bands from 14700 irreducible k-points. The sums over the Fermi surface are at 300 K, without spin–orbit coupling. The plasma frequency is Drude's, unscreened. All electrons are taken to have one mean free path λ, which isn't calculated. Correlations that make electrons heavier are left out.", "These are the figures of the magnetic order that is given, and can change much with that order."], "caution": "The crystal's structure or ground state is in some doubt; see the notes after the results.", "values": {"plasma_frequency_eV": 4.46, "rms_fermi_velocity_1e5_m_per_s": 6.21, "resistivity_times_mean_free_path_1e-16_ohm_m2": 17.9, "lowest_plasma_frequency_eV": 3.32, "highest_plasma_frequency_eV": 4.93, "resistivity_times_mean_free_path_along_best_axis_1e-16_ohm_m2": 15.2, "resistivity_times_mean_free_path_along_worst_axis_1e-16_ohm_m2": 27.7}, "structure": {"origin_choice": 2, "cell": {"a": 4.492, "c": 9.144}, "sites": [["Sc", "2c", 0.25, 0.25, 0.2098], ["Rh", "2a", 0.75, 0.25, 0], ["Bi", "2b", 0.75, 0.25, 0.5], ["Bi", "2c", 0.25, 0.25, 0.823]], "relaxed_in": "r²SCAN", "starting_structure": "a calculated one from the Alexandria database"}, "ground_state": {"method": "r²SCAN", "program": "dft", "energy_above_hull_meV_per_atom": 136, "magnetic_order": "antiferromagnetic", "kind_of_order_is_decided_in_this_method": false}, "notes_on_the_results": {"notes": ["The plasma frequency is 4.93 eV in the ab plane and 3.32 along c, with a root mean square of 4.46. On their own k-mesh, these sums have 0.45 states per eV and atom at the Fermi level.", "The resistivity times λ is 15.2 × 10⁻¹⁶ Ω m² in the ab plane and 27.7 along c, with a harmonic mean of 17.9.", "The remaining notes are on the crystal's structure and ground state.", "The magnetic order is undecided, since the lowest states are too close to rank with confidence. DFT often gives a metal weak moments that the real one lacks, so this one's may not be real."]}, "run_times": {"this_property": ["r²SCAN single point with band energies, 55 runs (16 atoms, 243 k-points, spin-polarised): from 29 s (bands at 48 k-points) to 5.8 min (bands at 320 k-points) on 16 vCPUs, summing to 88 min.", "BoltzTraP2, band interpolation and Boltzmann transport, 5 runs (16 atoms): from 4 s (18 bands, 48 irreducible k-points) to 33 s (20 bands, 1,752 irreducible k-points) on 4 vCPUs (AMD EPYC), summing to 61 s.", "BoltzTraP2, band interpolation and Boltzmann transport, 2 runs (16 atoms, 20 bands): 90 s (4,911 irreducible k-points) and 15 min (14,700 irreducible k-points) on 32 vCPUs.", "Together these used 32 vCPU-hours."]}}